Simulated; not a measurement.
{"conductor": "Ti (hcp)", "space_group": "P6_3/mmc (194)", "shape": "a free-standing (0001) film", "atoms_in_the_bare_cut's_repeat": "Ti8", "nominal_thickness_nm_at_r²SCAN's_lattice": 1.86, "series": ["The (0001) films of Ti (hcp)", "Conductors' bare films of about 1.8 nm in thickness"], "about": "The ballistic conductance counts the channels that are open along the current, with the atoms at rest. It's the most that this perfect periodic structure could pass, with ideal contacts, and isn't a resistivity: a real line conducts far less once it's longer than a mean free path, and roughness can scatter its surface's states most.", "method": "Plane-wave PAW DFT in VASP, in r²SCAN, PBEsol and RPBE, at 450 eV, with the datasets Ti_pv, about 15 Å of vacuum and no dipole correction. The structure is r²SCAN's, and in PBEsol and RPBE it's scaled evenly to that method's own bulk volume, without being relaxed again. The self-consistent run, which gives the work function, has a Gaussian smearing of 0.06 eV, and k-points that span 60 Å or more. In its fixed potential we took the bands and their slopes at 1014 k-points in r²SCAN, on a mesh that is 3 times as fine near the Fermi level. Our own script then continued each level linearly across its cell of that mesh, found the chemical potential at 300 K, and averaged the number of open channels over the electrons' energies. The bulk's values are calculated likewise, along the same direction. The nominal thickness is that of a layer that holds the conductor's atoms at the bulk's mean volume for an atom. The excess energy is at 0 K, over as much of the bulk crystal as its atoms make. 1 fΩ m² is 10⁻¹⁵ Ω m², and one quantum is 77.5 µS.", "structure_found_by": "It's a flat cut through the crystal. It keeps r²SCAN's bulk lattice along its plane, in the shortest repeat. PBEsol relaxed all its atoms, both as cut and from a shaken start with no symmetry. The shaken one ended no lower, to within 5 meV, so r²SCAN then relaxed the other. Longer repeats and other packings weren't searched, so it needn't be the lowest form, and a real film might reconstruct or break up. r²SCAN's relaxation has 0.1 eV of smearing, and k-points that span 40 Å or more. With those it also tried a start with parallel moments and one with mixed signs. The cell is 0.200 eV lower with moments, so it was relaxed again with them, and the other methods start from those. Each method's final run also started from larger moments, whose state is taken, with no further relaxation, if it's over 3 meV lower. Another magnetic order may be lower still.", "tests": "Our sums gave free electrons' exact conductance within 1% in one, two and three dimensions, but they can miscount at a node or a small gap, usually upwards, unless the mesh there is very fine. Several metals' bulk conductances are within about 1% of those that a second code, our DFT code, gave by another method, and CoSi's and CuAl2's within 3%. A finer mesh moved most tested bulks' by at most about 1%. In seven films, of Cu, Ru, Mo, NiAl, MoP, CoSi and NbAs, a cutoff of 600 eV, 5 Å more vacuum, denser k-points or a finer mesh for the bands moved r²SCAN's conductance by at most 1.1%, its excess energy by 0.4% and its work function by 0.03 eV (0.7%). ", "lab_check": "The conductance hasn't been checked against measurements. The work functions missed our check, on 24 clean faces of ten elements, in films of 1.5 nm or more, against Derry, Kern and Worth's recommended values (as arXiv:1902.07811 quotes them). On average r²SCAN's were 0.28 eV (5.9%) off, PBEsol's 0.20 eV (4.2%) and RPBE's 0.41 eV (8.7%), mostly too low, where our mark was 5%. Their changes between faces were 38 to 43% off, against a mark of 35%, though about 89% had the right sign.", "doubts": ["Some of these results are doubtful; see the notes after them."], "results": {"r²SCAN": {"ballistic_conductance_along": {"[11-20]": {"in_quanta_of_2e2_over_h_per_nm_of_width": 13.2, "per_area_of_the_cross_section_per_fOhm_m2": 0.55, "the_bulk's_per_fOhm_m2": 0.612, "over_the_bulk's": 0.899, "quanta_with_the_chemical_potential_shifted_by_eV": {"-0.2": 11.9, "-0.1": 12.1, "+0.1": 16.5, "+0.2": 20.8}, "percent_in_the_up_spin": 58, "conductivity_over_the_bulk's_if_all_states_had_one_lifetime": 0.815}, "[1-100]": {"in_quanta_of_2e2_over_h_per_nm_of_width": 12.9, "per_area_of_the_cross_section_per_fOhm_m2": 0.54, "the_bulk's_per_fOhm_m2": 0.595, "over_the_bulk's": 0.909, "quanta_with_the_chemical_potential_shifted_by_eV": {"-0.2": 11.7, "-0.1": 11.9, "+0.1": 16.1, "+0.2": 20.0}, "percent_in_the_up_spin": 58, "conductivity_over_the_bulk's_if_all_states_had_one_lifetime": 0.815}}, "density_of_states_at_the_chemical_potential_per_eV_and_atom_of_the_conductor": 0.813, "the_bulk's_density_of_states": 0.801, "work_function_eV": 4.0, "excess_energy_eV_per_atom": 0.231, "excess_energy_per_nominal_surface_J_m2": 1.98, "moments_in_the_atoms'_spheres_muB": {"least": -0.27, "most": 0.92, "sum": 1.42}}, "PBEsol": {"lengths_scaled_by": 0.9885, "ballistic_conductance_along": {"[11-20]": {"in_quanta_of_2e2_over_h_per_nm_of_width": 19.9, "per_area_of_the_cross_section_per_fOhm_m2": 0.842, "the_bulk's_per_fOhm_m2": 0.653, "over_the_bulk's": 1.29, "quanta_with_the_chemical_potential_shifted_by_eV": {"-0.2": 18.9, "-0.1": 18.8, "+0.1": 21.5, "+0.2": 24.1}, "percent_in_the_up_spin": 50, "conductivity_over_the_bulk's_if_all_states_had_one_lifetime": 1.03}, "[1-100]": {"in_quanta_of_2e2_over_h_per_nm_of_width": 19.5, "per_area_of_the_cross_section_per_fOhm_m2": 0.825, "the_bulk's_per_fOhm_m2": 0.63, "over_the_bulk's": 1.31, "quanta_with_the_chemical_potential_shifted_by_eV": {"-0.2": 18.5, "-0.1": 18.4, "+0.1": 21.3, "+0.2": 23.7}, "percent_in_the_up_spin": 50, "conductivity_over_the_bulk's_if_all_states_had_one_lifetime": 1.03}}, "density_of_states_at_the_chemical_potential_per_eV_and_atom_of_the_conductor": 1.39, "the_bulk's_density_of_states": 0.924, "work_function_eV": 4.51, "excess_energy_eV_per_atom": 0.248, "excess_energy_per_nominal_surface_J_m2": 2.18, "moments_in_the_atoms'_spheres_muB": {"least": -0.02, "most": 0.14, "sum": 0.26}}, "RPBE": {"lengths_scaled_by": 1.0106, "ballistic_conductance_along": {"[11-20]": {"in_quanta_of_2e2_over_h_per_nm_of_width": 14.4, "per_area_of_the_cross_section_per_fOhm_m2": 0.596, "the_bulk's_per_fOhm_m2": 0.62, "over_the_bulk's": 0.961, "quanta_with_the_chemical_potential_shifted_by_eV": {"-0.2": 14.6, "-0.1": 13.2, "+0.1": 18.8, "+0.2": 24.5}, "percent_in_the_up_spin": 52, "conductivity_over_the_bulk's_if_all_states_had_one_lifetime": 0.821}, "[1-100]": {"in_quanta_of_2e2_over_h_per_nm_of_width": 14.2, "per_area_of_the_cross_section_per_fOhm_m2": 0.588, "the_bulk's_per_fOhm_m2": 0.601, "over_the_bulk's": 0.978, "quanta_with_the_chemical_potential_shifted_by_eV": {"-0.2": 14.3, "-0.1": 13.0, "+0.1": 18.4, "+0.2": 23.7}, "percent_in_the_up_spin": 52, "conductivity_over_the_bulk's_if_all_states_had_one_lifetime": 0.821}}, "density_of_states_at_the_chemical_potential_per_eV_and_atom_of_the_conductor": 1.11, "the_bulk's_density_of_states": 0.956, "work_function_eV": 3.98, "excess_energy_eV_per_atom": 0.213, "excess_energy_per_nominal_surface_J_m2": 1.79, "moments_in_the_atoms'_spheres_muB": {"least": -0.14, "most": 0.71, "sum": 1.2}}}, "agreement_on_the_conductance_per_area": {"[11-20]": {"range_across_methods_as_percent_of_their_mean": 44, "it_is": "above the bulk's in some methods, and below it in others"}, "[1-100]": {"range_across_methods_as_percent_of_their_mean": 44, "it_is": "above the bulk's in some methods, and below it in others"}}, "inside_the_film": {"about": "In r²SCAN. The shares of the conductance along [11-20] weigh each state by its projections on the atoms' spheres, which favour d orbitals.", "layers": 8, "spacings_of_the_top_layers_in_the_bulk_and_here_A": [[2.319, 2.202], [2.319, 2.407], [2.319, 2.295]], "percent_of_the_conductance_by_layer_from_the_top": [["Ti", 12.2], ["Ti", 11.8], ["Ti", 13.2], ["Ti", 12.8], ["Ti", 12.8], ["Ti", 13.2], ["Ti", 11.8], ["Ti", 12.2]]}, "structure_in_r²SCAN": {"repeat_A": [[2.9357, 0.0, 0.0], [1.4679, 2.5424, 0.0]], "currents'_directions": {"[11-20]": [1.0, 0.0, 0.0], "[1-100]": [0.0, -1.0, 0.0]}, "atoms_A": [["Ti", 2.936, 1.695, 7.533], ["Ti", 1.468, 0.847, 9.735], ["Ti", 2.936, 1.695, 12.141], ["Ti", 1.468, 0.847, 14.436], ["Ti", 2.936, 1.695, 16.764], ["Ti", 1.468, 0.847, 19.059], ["Ti", 2.936, 1.695, 21.465], ["Ti", 1.468, 0.847, 23.667]], "their_moments_muB": [0.91, -0.28, 0.09, -0.02, -0.02, 0.09, -0.28, 0.91]}, "notes_on_the_results": {"doubts": ["It has moments in r²SCAN, unlike the bulk in these runs. r²SCAN tends to overestimate a metal's moments, so they may be too large or spurious.", "The methods differ by over half on the largest moment, which is part of their spread."]}, "run_times": ["r²SCAN relaxation of a bulk crystal, in VASP, 2 runs (2 atoms): 20 to 37 s each on 16 vCPUs (Intel Xeon).", "r²SCAN bands of a bulk crystal, in VASP (2 atoms): 178 s on 16 vCPUs (AMD EPYC).", "PBEsol relaxation of a bulk crystal, in VASP, 2 runs (2 atoms): 11 to 24 s each on 16 vCPUs (AMD EPYC, Intel Xeon).", "PBEsol bands of a bulk crystal, in VASP (2 atoms): 70 s on 16 vCPUs (AMD EPYC).", "RPBE relaxation of a bulk crystal, in VASP, 2 runs (2 atoms): 8 to 22 s each on 16 vCPUs (AMD EPYC, Intel Xeon).", "RPBE bands of a bulk crystal, in VASP (2 atoms): 111 s on 16 vCPUs (Intel Xeon).", "PBEsol relaxation of a film, in VASP, 2 runs (8 atoms): 203 to 404 s each on 16 vCPUs (Intel Xeon).", "r²SCAN relaxation of a film, in VASP, 2 runs (8 atoms): 360 to 816 s each on 16 vCPUs (Intel Xeon).", "r²SCAN single point of a film, in VASP, 3 runs (8 atoms): 298 to 554 s each on 16 vCPUs (AMD EPYC, Intel Xeon).", "r²SCAN relaxation of a film, in VASP, which ended unfinished (8 atoms): 771 s on 16 vCPUs (Intel Xeon).", "r²SCAN bands of a film, in VASP (8 atoms): 5,420 s on 16 vCPUs (AMD EPYC).", "r²SCAN single point of a bulk crystal, in VASP (2 atoms): 41 s on 16 vCPUs (AMD EPYC).", "PBEsol bands of a film, in VASP (8 atoms): 1,644 s on 16 vCPUs (Intel Xeon).", "PBEsol single point of a film, in VASP (8 atoms): 781 s on 16 vCPUs (AMD EPYC).", "PBEsol single point of a bulk crystal, in VASP (2 atoms): 23 s on 16 vCPUs (AMD EPYC).", "RPBE bands of a film, in VASP (8 atoms): 3,648 s on 16 vCPUs (AMD EPYC).", "RPBE single point of a film, in VASP (8 atoms): 317 s on 16 vCPUs (AMD EPYC).", "RPBE single point of a bulk crystal, in VASP (2 atoms): 43 s on 16 vCPUs (Intel Xeon)."]}